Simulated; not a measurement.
{"what": "Modifying a surface, as before an etch: added I, on bare Ru(0001)", "coverage": "6 I atoms in the cell, which is 7.9 per nm², or 1/2 for each (1×1) cell of the unreconstructed face", "series": "The coverage changes, through 1, 3, 4, 6 and 9 in the cell.", "method": "Plane-wave PAW DFT in our DFT code, with a smooth cutoff centred on 570 eV, a shifted 4×4 mesh, a dipole correction, and Gaussian smearing of 0.2 eV, extrapolated to zero. Slabs and gases were relaxed in r²SCAN+rVV10. RPBE and rev-vdW-DF2 are single points on the r²SCAN+rVV10 structures and lattice, and of those only rev-vdW-DF2 has dispersion. The cell keeps the untreated lattice, so a modified layer can be strained. Energies have no zero-point, thermal or spin–orbit terms, and none is a barrier. Each slab's energy had a search for lower electronic states, spin-polarised ones included. Each gas is the lowest of a few shapes, in each functional's own lowest spin, which needn't be the measured ground state.", "starting_surface": "Ru₆₀, over 75.6 Å². The slab was cut from the bulk crystal, with 5 atomic layers. The lowest 2 are held at the bulk's places.", "search": "Basin hopping with short anneals, on the learned potentials PET-MAD-XS and PET-MAD-S (1.6), which have no spin, tried 10,122 structures, with the added atoms on the surface, in its bonds and beneath it. The lowest structures at a lower coverage (repeated at other sites) and with other added elements were also tried here, first on a learned potential. The surface's own atoms could move, but none was added or lost. A structure didn't count if a molecule had come off, if two like added atoms had bonded, if one lay among the held atoms, or if it stood over 6 Å above the starting top. DFT calculated 17 of them and relaxed 9, with PET-MAD-S choosing the optimiser's steps. DFT ranked them without spin, apart from the few that had a search for lower states, and then tried 4 of the others again with spin. The lowest in this cell needn't be the real surface's form, nor one that it can reach.", "known_errors": "This kind's check against measurements passed for structures, and missed for energies and levels. In r²SCAN+rVV10, 25 bond lengths of adatoms on metals, Si and Ge were off by a mean 1.3% (0.03 Å), and the commonest site was right in all 30 layers, though for I on Ni(100) the lowest structure was a rebuilt one, and not the measured overlayer. It overbound H, O, Cl and I on metals by a mean 12% of the bond to the free atom (0.41 eV in 14 cases, against a mark of 8%), and by 28% in the four with a halogen. On those 14, rev-vdW-DF2 erred by 12% and RPBE by 5%. They take the lowest calculated coverage, which can be below the measured one. In r²SCAN+rVV10, eight changes of a work function, ionisation energy or electron affinity were off by a mean 38% (0.51 eV, against a mark of 25%), and 11 of 12 measured signs were right. The largest error was 87% (2.6 eV), for O on diamond, where the search found a rebuilt layer that the real surface needn't have. Against nine measured enthalpies of reactions among main-group gases, the bare electronic energies were off by a mean 2% (0.16 eV) in r²SCAN+rVV10, 8% in RPBE, 5% in rev-vdW-DF2 and 2% in HSE06. Against four of tungsten's fluorides, which also lack spin–orbit coupling, r²SCAN+rVV10 overbound by a mean 7% (0.9 eV). Removal energies haven't been checked against measurements, and aren't etch rates. They can jump by several eV between coverages, with how well the hole heals. Of about 1,600 whose remaining atoms another calculation also reached, a fifth were over 10% lower with the rest in its lowest known form. RPBE's removal energies can be far below the others'. In one test each on Si, TiN and HfO₂, relaxing the slabs in RPBE at its own volume raised them by 1, 5 and 19% (up to 0.65 eV), which closed under a fifth of that difference. A second search, twice as hard and from another seed, ended over 0.05 eV a cell above or below the first in 3 of 78 plain overlayers, and in 33 of 76 rebuilt layers. Those 33 differed by a median 3% of the mean reaction energy (0.04 eV), and four by over 10%. On the same structures and one k-point, VASP differed from our DFT code by a mean 0.7% in both 173 reaction energies (0.01 eV) and 100 removal energies (0.03 eV). We relaxed two coverages of N on this face again in r²SCAN+rVV10, on a slab with two more free layers. That raised their mean energies from N₂ by 7 and 18% (0.10 and 0.03 eV), and moved their changes of the work function by under 10%.", "lowest_structure_in_r²SCAN+rVV10": "The added atoms lie on the surface, and break none of its back bonds. Of the added I, 2 pairs lie only 3.13 to 3.29 Å apart, against 2.67 in I₂(g). That is beyond our limit for a bond, and they may be partly bonded or only crowded. DFT also reached a lower structure, which doesn't count, as I had come off it. The lowest that doesn't count lies 0.51 eV a cell below this one (5% of the first reaction's size).", "reaction_energies_eV (negative is downhill)": [{"reaction": "1/2 I₂(g) → I(surface)", "mean_from_the_starting_surface": {"r²SCAN+rVV10": -1.86, "RPBE": -0.94, "rev-vdW-DF2": -1.67}, "methods_on_its_sign": "they agree", "mean_from_4_to_6_in_the_cell": {"r²SCAN+rVV10": 0.03, "RPBE": 0.84, "rev-vdW-DF2": 0.03}}, {"reaction": "I(g) → I(surface)", "mean_from_the_starting_surface": {"r²SCAN+rVV10": -2.9, "RPBE": -1.94, "rev-vdW-DF2": -2.78}, "methods_on_its_sign": "they agree"}, {"reaction": "HI(g) → I(surface) + 1/2 H₂(g)", "mean_from_the_starting_surface": {"r²SCAN+rVV10": -1.81, "RPBE": -0.9, "rev-vdW-DF2": -1.66}, "methods_on_its_sign": "they agree"}], "taking_off_an_atom": {"about": "The energy to take one atom of the surface into the gas, alone or with ligands from within 5 Å. PET-MAD-S ranked up to 12 unlike atoms that have enough within that reach, mostly with only their own and the nearest others, and DFT relaxed what the easiest of those left behind. That had no further search, so each value is an upper bound on its reaction's energy in this cell. A lone atom was taken from a modified site. Bonds and moves are net changes, since a like atom can drop into the hole. Only these products were tried.", "from_this_surface": [{"leaves_as": "RuI(g)", "its_unpaired_electrons_in_r²SCAN+rVV10": 3, "energy_eV": {"r²SCAN+rVV10": 5.31, "RPBE": 3.81, "rev-vdW-DF2": 5.79}, "methods_on_the_sign": "they agree", "bonds_cut": {"Ru–Ru": 9, "Ru–I": 3}, "net_bonds_gained_by_the_rest": {"Ru–I": 3}, "its_ligands": "It had 1 of its 1 ligand, but by the net change it left 1 of those behind, and took 1 from other atoms.", "atoms_tried": 12, "largest_move_of_the_rest_Å": 1.53}, {"leaves_as": "RuI₃(g)", "its_unpaired_electrons_in_r²SCAN+rVV10": 3, "energy_eV": {"r²SCAN+rVV10": 5.56, "RPBE": 2.45, "rev-vdW-DF2": 5.66}, "methods_on_the_sign": "they agree", "bonds_cut": {"Ru–Ru": 9, "Ru–I": 5}, "net_bonds_gained_by_the_rest": {"Ru–I": 2}, "its_ligands": "It had 1 of its 3 ligands, and took 2 from other atoms.", "atoms_tried": 12, "largest_move_of_the_rest_Å": 1.46}, {"leaves_as": "RuI₄(g)", "its_unpaired_electrons_in_r²SCAN+rVV10": 0, "energy_eV": {"r²SCAN+rVV10": 7.11, "RPBE": 3.15, "rev-vdW-DF2": 6.65}, "methods_on_the_sign": "they agree", "bonds_cut": {"Ru–Ru": 9, "Ru–I": 9}, "net_bonds_gained_by_the_rest": {"Ru–I": 3}, "its_ligands": "It had 1 of its 4 ligands, and took 3 from other atoms.", "atoms_tried": 12, "largest_move_of_the_rest_Å": 1.61}], "from_the_starting_surface": [{"leaves_as": "Ru(g)", "its_unpaired_electrons_in_r²SCAN+rVV10": 4, "energy_eV": {"r²SCAN+rVV10": 8.33, "RPBE": 7.4, "rev-vdW-DF2": 8.71}, "methods_on_the_sign": "they agree", "bonds_cut": {"Ru–Ru": 9}, "atoms_tried": 1, "largest_move_of_the_rest_Å": 0.05}]}, "the_modified_layer": {"about": "All in r²SCAN+rVV10, as means over each group. For the surface's own atoms, two numbers are the values before and after the modification. Bonds are judged by distance. A back bond joins two of the starting surface's atoms, other than H and terminal groups, and counts as broken once it's 25% longer or another atom has gone into it. ICOHP (more negative for a stronger covalent bond, and not a bond energy) and the bond order ICOBI come from our DFT code's own, still provisional projection, and compare only between bonds of the same elements. Bader's charges are left out where their basins are in doubt. Löwdin's depend on the projection, and show only trends.", "added_atoms": [{"atoms": "3 I, bonded to 2 Ru", "height_over_those_Å": 2.34, "Bader_charge_e": -0.19, "Löwdin_charge_e": -0.03, "I–Ru": {"length_Å": 2.719, "range_Å": [2.63, 2.84], "ICOHP_eV": -1.86, "ICOBI": 0.34}}, {"atoms": "1 I, bonded to 3 Ru, in an hcp hollow", "height_over_those_Å": 2.17, "Bader_charge_e": -0.05, "Löwdin_charge_e": 0.19, "I–Ru": {"length_Å": 2.687, "range_Å": [2.61, 2.74], "ICOHP_eV": -1.86, "ICOBI": 0.33}}, {"atoms": "1 I, bonded to 3 Ru, in an fcc hollow", "height_over_those_Å": 2.22, "Bader_charge_e": -0.15, "Löwdin_charge_e": 0.07, "I–Ru": {"length_Å": 2.714, "range_Å": [2.66, 2.79], "ICOHP_eV": -1.8, "ICOBI": 0.32}}, {"atoms": "1 I, bonded to 1 Ru", "height_over_those_Å": 2.86, "Bader_charge_e": -0.31, "Löwdin_charge_e": -0.24, "I–Ru": {"length_Å": 2.869, "ICOHP_eV": -1.7, "ICOBI": 0.36}}], "lowest_and_highest_added_atom_over_the_starting_top_Å": [2.2, 2.92], "mean_distance_to_the_nearest_like_added_atom_Å": {"I": 3.29}, "the_surface's_atoms": [{"atoms": "11 Ru, bonded to 1 I of the added atoms", "rise_Å": -0.01, "Bader_charge_e": [-0.06, 0.05], "change_of_Löwdin_charge_e": 0.04, "back_bonds_an_atom": {"before": 9.0, "kept": 9.0}, "kept_back_bonds": {"to": "Ru", "length_Å": [2.656, 2.654], "ICOHP_eV": [-1.57, -1.53], "ICOBI": [0.358, 0.334]}}, {"atoms": "1 Ru, bonded to 2 I of the added atoms", "rise_Å": 0.13, "Bader_charge_e": [-0.06, 0.03], "change_of_Löwdin_charge_e": 0.0, "back_bonds_an_atom": {"before": 9.0, "kept": 9.0}, "kept_back_bonds": {"to": "Ru", "length_Å": [2.656, 2.701], "ICOHP_eV": [-1.57, -1.38], "ICOBI": [0.358, 0.295]}}], "broken_back_bonds_in_the_cell": 0}, "levels_eV": {"work_function_before_and_after": {"r²SCAN+rVV10": [5.08, 4.43], "RPBE": [4.8, 4.15], "rev-vdW-DF2": [5.23, 4.45]}, "its_change": {"r²SCAN+rVV10": -0.65, "RPBE": -0.65, "rev-vdW-DF2": -0.78}}, "other_structures": {"others_that_r²SCAN+rVV10_relaxed_to_within_0.01_to_0.2_eV_a_cell": 6, "some_with_other_sites_or_bonds (which needn't be the next lowest)": [{"r²SCAN+rVV10_energy_above_this_one_eV_a_cell": 0.09, "added_atoms": "2 I bonded to 1 Ru; 2 I bonded to 3 Ru, in an fcc hollow; 2 I bonded to 3 Ru, in an hcp hollow. Broken bonds of the surface's own: 0."}]}, "structure": {"about": "Relaxed in r²SCAN+rVV10, in Cartesian Å, and without its 36 deepest atoms.", "cell": [[9.343, 0.0, 0.0], [-4.671, 8.091, 0.0], [0.0, 0.0, 28.0]], "added": ["I -3.97 6.97 13.37", "I -0.53 5.82 12.84", "I 3.14 1.11 12.84", "I 6.62 0.24 12.72", "I 3.88 4.31 12.64", "I -0.08 2.52 12.64"], "others": ["Ru 3.13 2.67 10.58", "Ru -3.89 6.76 10.51", "Ru 0.76 6.75 10.50", "Ru 5.45 4.05 10.45", "Ru 5.48 1.33 10.45", "Ru 0.76 4.02 10.45", "Ru -1.57 5.39 10.43", "Ru -1.56 8.09 10.41", "Ru -1.56 2.71 10.41", "Ru 3.11 5.40 10.40", "Ru 0.73 1.33 10.40", "Ru 3.12 8.08 10.38", "Ru 1.57 2.70 8.42", "Ru 3.89 1.35 8.41", "Ru 6.22 5.39 8.41", "Ru 1.54 5.40 8.41", "Ru -0.77 6.74 8.40", "Ru 6.21 2.70 8.40", "Ru -0.78 4.05 8.40", "Ru 3.89 4.04 8.40", "Ru -3.12 8.07 8.39", "Ru 6.22 0.00 8.39", "Ru 3.91 6.73 8.38", "Ru -0.78 1.35 8.36"]}, "run_times": ["r²SCAN+rVV10 relaxation of the starting surface in our DFT code, with other functionals' single points (60 atoms): 1,466 s on 16 vCPUs (AMD EPYC).", "r²SCAN+rVV10 relaxations of a gas in our DFT code, with other functionals' single points, 8 runs (1 to 5 atoms): 29 to 4,167 s each on 8 vCPUs (AMD EPYC, Intel Xeon).", "relaxations with the treatment undone, on the learned potential PET-MAD-S (1.6): 26 s on 32 vCPUs (AMD EPYC 9755).", "r²SCAN+rVV10 relaxations of the surfaces that products leave behind, in our DFT code, with other functionals' single points, 3 runs (59 to 64 atoms): 719 to 2,966 s each on 32 vCPUs (AMD EPYC, AMD EPYC 9755).", "basin hopping on the learned potentials PET-MAD-XS and PET-MAD-S (1.6), 2 runs (66 atoms): 578 to 836 s each on 16 vCPUs (AMD EPYC).", "r²SCAN+rVV10 relaxations of a coverage's candidates in our DFT code, with other functionals' single points, 3 runs (66 atoms): 1,366 to 5,382 s each on 32 vCPUs (AMD EPYC, Intel Xeon).", "relaxations with a learned potential, and not DFT, 2 runs (66 atoms): 1 to 2 s each on one shared H100."]}